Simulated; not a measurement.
{"formula": "Ba2Sn3O8", "space_group": "C2/m", "property": "point defect", "of": {"defect": "F on O's site", "site": ["O", "4i", 0.3966, 0, 0.5215]}, "method": {"name": "HSE06 supercell at one k-point, with the atoms held where r²SCAN left them after a search in PBEsol, and corrected for its size", "program": "VASP 6.6.1, with our DFT code for the band gap and the permittivities, and pydefect 0.10.1 for the correction", "known_error": "Twenty donors' levels were 0.13 eV from measured ones on average, but the eight deeper than 0.1 eV were 0.3 off and the worst 1.2."}, "notes": ["Charges from +1 to −1 were calculated, in a supercell of 65 atoms whose images lie 10.2 Å apart. There, at one mean-value k-point, away from Γ, VASP relaxed twelve defect structures with PBEsol, and then, with r²SCAN, the best at each charge that the defect held. A relaxation stops, often at its first step in the second functional, once it is predicted to gain under 4 meV more in the first or 8 meV in the second, and that gain is counted. One that runs out of steps may have up to 50 meV left. The size correction (after Kumagai and Oba) uses a static permittivity of 9.3 to 10.4 by axis. Of three sites it is on the one that is lowest at a charge of +1, by 0.02 and 0.35 eV in PBEsol. Its other charges were started only there, and on another site its levels may differ.", "VASP then ran HSE06 on three of the defect's structures and on the perfect cell, with the atoms held. Those are the states that were stable in r²SCAN or might become so, and the hybrid hasn't tested any other charge. The valence-band top is the perfect cell's highest level, moved by r²SCAN's step from its k-point to the true top, and the gap of 3.9 eV is HSE06's by our DFT code. These values leave out spin–orbit coupling, which hardly changes the ground state's gap.", "Only the nearest neighbours are listed, so longer bonds may be left out.", "The remaining notes are on the crystal's structure and ground state.", "The gap in r²SCAN is typically 20 to 30% too narrow, by our tests."], "caution": "Some of these results are doubtful; see the notes after them.", "structure": {"cell": {"a": 12.628, "b": 6.49, "c": 5.475, "beta": 110.01}, "sites": [["Ba", "4i", 0.2822, 0, 0.832], ["Sn", "2a", 0, 0, 0], ["Sn", "4h", 0, 0.2594, 0.5], ["O", "4i", 0.0914, 0, 0.4031], ["O", "4i", 0.3966, 0, 0.5215], ["O", "8j", 0.0929, 0.2169, 0.8853]], "relaxed_in": "r²SCAN", "starting_structure": "a calculated one, made by putting other elements into a structure from the Materials Project or the Crystallography Open Database and relaxing it with the learned potential PET-OMat"}, "values": {"host_band_gap_eV": 3.87, "stable_charges": null, "transition_levels": [{"charges": "+1/-1", "above_valence_band_eV": null, "below_conduction_band_eV": null}]}, "ground_state": {"method": "r²SCAN", "program": "our DFT code", "energy_above_hull_meV_per_atom": 46, "magnetic_order": "none"}, "notes_on_the_results": {"notes": ["As the Fermi level rises through the gap, the defect's charge seems to go from +1 to −1. (+1/−1) isn't settled: at a charge of 0, the study in r²SCAN, with self-interaction taken out, traps its electron, and the hybrid binds it less than that study does, and by under 0.6 eV if at all, on a structure from that study. Whatever that state's energy, the charges +1 and −1 cross 3.58 eV above the valence-band top and 0.28 eV below the conduction-band bottom, so the donor level is at least that deep. The charge of −1 may not be stable at all, since the state at a charge of 0 may lie lower.", "Counting from the valence-band top, the study from r²SCAN's energies, in the same gap, has (+1/0) at 3.23 eV; (0/−1) unsettled at 3.84 eV. That study's energy at a charge of 0 isn't plain r²SCAN's, whose self-interaction tends to spread a carrier. The trapped electron's energy is taken from its orbital, as calculated in the same structure without that carrier. Not all of that study's levels are settled.", "At a charge of +1, it has 2 Sn at 2.23 Å, 1 Ba at 2.66 Å and 1 O at 2.66 Å, where O had 2 Sn at 2.06 Å, 1 Ba at 2.58 Å and 1 O at 2.70 Å. At a charge of −1, it has 1 Sn at 2.13 Å and 2 Ba at 2.60 to 2.85 Å, where O had 2 Sn at 2.06 Å and 1 Ba at 2.58 Å (of which 1 Sn is now 3.02 Å away), and lies 1.2 Å off the site.", "With self-interaction taken out, the study in r²SCAN traps an electron 0.63 eV from the conduction-band bottom, at a charge of 0. Methods can differ by half an eV or more on such a carrier, even on one structure.", "At a charge of −1 the extra electrons spread widely from each of the search's usual starting structures that settled in PBEsol, whose conduction band lies too low. So three distorted starting structures were relaxed again at a k-point where that band lies 0.64 eV higher. The lowest structure that kept those electrons localised was relaxed in r²SCAN at the usual k-point, and kept them there too.", "These further numbers aren't settled. A state at a charge of 0 isn't counted, since a carrier is bound less than in r²SCAN with its self-interaction taken out. If it is counted, then by HSE06's own states, at +1, 0 and −1, the metastable (+1/0) lies 0.03 eV below the conduction-band bottom.", "HSE06 often makes so wide a gap too narrow, by a few tenths of an eV or, in the widest, by over 2 eV, so levels may lie further from one edge or both than is given, and one just inside the true gap may be missed."]}, "run_times": {"this_property": ["Our DFT code, r²SCAN single point (13 atoms, 48 k-points): 6 s on 4 vCPUs (AMD EPYC 9R45).", "Our DFT code, HSE06 single point with band energies (13 atoms, 48 k-points, bands at 3 k-points): 82 s on 16 vCPUs (AMD EPYC).", "Our DFT code, r²SCAN single point with band energies (13 atoms, 100 k-points, bands at 4 k-points): 16 s on 4 vCPUs (AMD EPYC).", "Our DFT code, r²SCAN DFPT Γ-point phonons, permittivity and Born charges with their ground state (13 atoms, 48 k-points, further k-points of its own for the field's response): 29 s on 16 vCPUs (AMD EPYC).", "pydefect, finite-size charge corrections, 17 runs: 2 to 3 s each on 4 vCPUs (AMD EPYC), summing to 39 s.", "Its runs, timed or not, include those on the perfect crystal, and the semilocal search for the defect's structures."]}}